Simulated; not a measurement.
{"reaction": "GaH3 + H2O → GaH2(OH) + H2", "what": "Exchange of H in gallium trihydride with H2O, in the gas", "ligands": {"OH": "hydroxo"}, "about": "Each species is calculated as one uncharged molecule in vacuum, in its lowest form found, whatever its form in a real solid, liquid or vapour. Molecules are chosen to fill series, and some have never been made.", "series": ["Exchange of H in MH3 with H2O, in the gas", "Exchange of X in GaX3 with H2O, in the gas", "Exchange of H in GaH3 with a co-reactant, in the gas"], "method": {"program": "The DFT code, in Gaussian basis sets, with all electrons and scalar relativity (X2C).", "structures": "Shapes, conformers and spins were searched with the learned potential OrbMol-v2. The lowest few of each spin were then relaxed in PBE0-D3(BJ), which also gave the harmonic vibrations. That used x2c-TZVPPall on C and H, and the energies' basis on other atoms.", "energies": "Single points on those structures, each with a search for lower electronic states, in x2c-TZVPPall (quadruple zeta from K on) with added diffuse functions, and with no counterpoise correction. Open shells are unrestricted, and so is a singlet where that lowers it. Each species has the spin that is lowest in ωB97M-V, which is the main method. ωB97M(2) is a double hybrid.", "CCSD(T)": "On restricted Hartree–Fock orbitals, in x2c-TZVPPall, plus MP2's change on going to x2c-QZVPPall with added diffuse functions. Hf to Hg instead have cc-pwCVTZ-PP and cc-pwCVQZ-PP, with core potentials. The valence is correlated, with any shells just under it, and the rest is frozen. It isn't extrapolated to a complete basis.", "thermal_terms": "An ideal gas at 1 bar, of rigid rotors with PBE0-D3(BJ)'s unscaled harmonic vibrations. The entropy of modes under about 100 cm⁻¹ is damped by Grimme's formula. Only one conformer counts, so entropies and free energies of floppy molecules are rough. All the methods share these terms, and the spin–orbit shift.", "charges_and_bond_orders": "Intrinsic charges and spin populations come from the DFT code's own form of intrinsic atomic orbitals, and bond orders are Wiberg–Mayer indices in similar orbitals.", "spin_orbit_coupling": "Only degenerate radicals' first-order lowering is counted, from their PBE0 orbitals, or for a free atom from the DFT code's built-in PBE atom."}, "check_against_measurements": "This reaction counts as unchecked, as the check had too few cases like it. On 30 measured exchange enthalpies (nearly all the mean, per ligand, of replacing all of a centre's halides, methyls or hydrides with HF or water), ωB97M-V is off by a mean of 5 kJ/mol (11%), and passes the marks that were set beforehand.", "check_of_the_search": "Of 139 random reactions that were searched again, with 2.5 times the effort and other random starts, 0 of 263 species and 2 of 32 saddles came out over 4 kJ/mol lower. The largest fall in a barrier was 41 kJ/mol (13%). The reaction enthalpies moved by a mean of 0.1 kJ/mol (0.04%). That leaves out 1 whose repeat hadn't ended.", "products_less_reactants": {"enthalpy_at_298_K_kJ_per_mol": {"ωB97M-V": -51.5, "PBE0-D3(BJ)": -48.5, "r²SCAN-D4": -61.1, "ωB97M(2)": -56.5, "CCSD(T)": -57.0}, "agreement": "The 5 values agree on its sign. They span 13 kJ/mol, or 24% of ωB97M-V's.", "its_parts_kJ_per_mol": {"ωB97M-V electronic energy": -43.1, "spin–orbit shift": 0.0, "PBE0-D3(BJ) zero-point energy": -8.8, "heating to 298 K": 0.4}, "PBE0-D3(BJ)_entropy_at_298_K_J_per_mol_K": -14, "ωB97M-V_Gibbs_energy_at_1_bar_kJ_per_mol": {"298 K": -47, "500 K": -45, "700 K": -45}, "D3(BJ)_dispersion's_part_of_PBE0's_value_kJ_per_mol": -1.0}, "barrier": {"path": "One step, in the reactant's spin, in which one molecule of the co-reactant binds to the centre, and passes a hydrogen to the leaving ligand's donor atom. No other mechanism was searched, and one may be faster. Any complex of the two reactants isn't calculated here. Where a Lewis acid meets a base such as NH3 or H2O, the barrier from their complex can be higher by 100 kJ/mol or more.", "search": "It's the lowest found in 16 tries with the learned potential OrbMol-v2, refined in PBE0-D3(BJ). It was followed downhill to both sides in PBE0-D3(BJ) too.", "check_against_measurements": "This kind of step is unchecked, as the check had no such case. A check on 9 measured activation energies (of β-hydride elimination from alkyls of B, Al and Ga, and of the decay of SiH4, Si2H6 and GeH4) missed its marks, as only 5 gave a saddle in PBE0. With ωB97M-V added for such saddles, 9 of the same cases give one, and ωB97M-V is off by a mean of 10 kJ/mol (6.3%), and most on Si2H6, whose saddle lies under its products. Its changes between like molecules are 83% off, and too few are clear for a verdict.", "from_the_separate_reactants_to_the_saddle_without_tunnelling": {"enthalpy_at_298_K_kJ_per_mol": {"ωB97M-V": 47.1, "PBE0-D3(BJ)": 36.2, "r²SCAN-D4": 23.2, "ωB97M(2)": 46.0, "CCSD(T)": 47.1}, "agreement": "The 5 values agree on its sign. They span 24 kJ/mol, or 51% of ωB97M-V's.", "its_parts_kJ_per_mol": {"ωB97M-V electronic energy": 52.2, "spin–orbit shift": 0.0, "PBE0-D3(BJ) zero-point energy": 2.3, "heating to 298 K": -7.4}, "PBE0-D3(BJ)_entropy_at_298_K_J_per_mol_K": -129, "ωB97M-V_Gibbs_energy_at_1_bar_kJ_per_mol": {"298 K": 86, "500 K": 112, "700 K": 138}, "D3(BJ)_dispersion's_part_of_PBE0's_value_kJ_per_mol": -3.7}, "saddle_in_PBE0-D3(BJ)": {"imaginary_wavenumber_cm⁻¹": 1264, "breaking": [{"bond": "O–H", "length_Å": 1.313, "order": 0.32}, {"bond": "Ga–H", "length_Å": 1.823, "order": 0.39}], "forming": [{"bond": "H–H", "length_Å": 0.99, "order": 0.43}, {"bond": "Ga–O", "length_Å": 1.967, "order": 0.5}], "moving_hydrogen's_intrinsic_charge_e": 0.26, "centre's_intrinsic_charge_e": 0.65, "atoms_Å": "Ga 0.000 0.000 0.000; H 0.270 1.332 -1.216; H 1.026 0.178 1.130; H -1.515 -0.292 0.034; O 0.857 -0.782 -1.588; H 0.583 0.500 -1.653; H 0.267 -1.294 -2.147"}}, "rates": {"method": "Transition-state theory for this one path, with no tunnelling or recrossing, for a free precursor molecule in 100 Pa of the co-reactant. It's capped where the step or its reverse would outrun the collisions of hard spheres 5 Å across. Where the two bind by over about 90 kJ/mol, most of the precursor can be held as their complex, and reacts more slowly than this. It's the forward rate alone, in the high-pressure limit, so a small molecule at a reactor's pressure can be far slower, and a surface far faster. The rates aren't checked against measurements, and an error of 10 kJ/mol changes one 8-fold at 300 °C. The methods share their entropies, whose error can be tenfold too, and isn't in the spread.", "200 °C": {"log10_of_the_rate_per_s": {"ωB97M-V": -2.0, "PBE0-D3(BJ)": -0.8, "r²SCAN-D4": 0.7, "ωB97M(2)": -1.8, "CCSD(T)": -2.0}, "spread_across_methods_in_powers_of_ten": 2.6, "in_ωB97M-V": {"set_by": "the saddle", "ΔH_kJ_per_mol": 46, "log10_of_the_prefactor_of_exp(−ΔH/RT)_per_s": 3.2}}, "300 °C": {"log10_of_the_rate_per_s": {"ωB97M-V": -1.0, "PBE0-D3(BJ)": 0.0, "r²SCAN-D4": 1.2, "ωB97M(2)": -0.9, "CCSD(T)": -1.0}, "spread_across_methods_in_powers_of_ten": 2.2, "in_ωB97M-V": {"set_by": "the saddle", "ΔH_kJ_per_mol": 47, "log10_of_the_prefactor_of_exp(−ΔH/RT)_per_s": 3.3}}, "400 °C": {"log10_of_the_rate_per_s": {"ωB97M-V": -0.3, "PBE0-D3(BJ)": 0.6, "r²SCAN-D4": 1.6, "ωB97M(2)": -0.2, "CCSD(T)": -0.3}, "spread_across_methods_in_powers_of_ten": 1.9, "in_ωB97M-V": {"set_by": "the saddle", "ΔH_kJ_per_mol": 47, "log10_of_the_prefactor_of_exp(−ΔH/RT)_per_s": 3.4}}}, "species": [{"species": "GaH3", "name": "gallium trihydride", "formula": "H3Ga", "spin": "singlet", "starts_relaxed": {"by the learned potential": 16, "by DFT, until clearly higher": 3}, "in_PBE0-D3(BJ)": {"bonds_to_the_centre": [{"ligand": "H", "count": 3, "distances_Å": {"Ga–H": 1.554}, "bond_order": 0.95, "relaxed_force_constant_N_per_m": 228, "ligand's_intrinsic_charge_e": -0.16}], "angles_degrees": {"H–Ga–H": [120]}, "centre's_charge_e": {"intrinsic": 0.47, "Bader": 1.18}, "dipole_moment_D": 0.0, "highest_filled_level_eV": -8.59, "orbital_gap_eV": 6.77, "zero_point_energy_kJ_per_mol": 49.2, "entropy_at_298_K_J_per_mol_K": 218, "strongest_harmonic_infrared_bands_[cm⁻¹,km/mol]": [[732, 157], [766, 275], [1989, 496]], "atoms_Å": "Ga 0.000 0.000 0.000; H 0.301 0.939 -1.200; H 1.107 -0.299 1.048; H -1.408 -0.639 0.152"}}, {"species": "H2O", "name": "water", "formula": "H2O", "smiles": "O", "spin": "singlet"}, {"species": "GaH2(OH)", "name": "dihydrido(hydroxo)gallium", "formula": "H3GaO", "spin": "singlet", "starts_relaxed": {"by the learned potential": 24, "by DFT, until clearly higher": 3}, "in_PBE0-D3(BJ)": {"bonds_to_the_centre": [{"ligand": "H", "count": 2, "distances_Å": {"Ga–H": 1.54}, "bond_order": 0.94, "relaxed_force_constant_N_per_m": 242, "ligand's_intrinsic_charge_e": -0.16}, {"ligand": "OH", "count": 1, "distances_Å": {"Ga–O": 1.781}, "bond_order": 0.92, "relaxed_force_constant_N_per_m": 371, "ligand's_intrinsic_charge_e": -0.44}], "angles_degrees": {"H–Ga–H": [129], "H–Ga–O": [113, 117]}, "centre's_charge_e": {"intrinsic": 0.78, "Bader": 1.39}, "dipole_moment_D": 1.5, "highest_filled_level_eV": -8.58, "orbital_gap_eV": 7.33, "zero_point_energy_kJ_per_mol": 70.8, "entropy_at_298_K_J_per_mol_K": 263, "strongest_harmonic_infrared_bands_[cm⁻¹,km/mol]": [[472, 96], [682, 174], [854, 101], [1998, 145], [2044, 126]], "atoms_Å": "Ga 0.000 0.000 0.000; H 0.394 -1.462 -0.280; H 0.670 1.308 -0.489; O -1.439 0.155 1.039; H -1.697 1.058 1.222"}}, {"species": "H2", "name": "hydrogen", "formula": "H2", "smiles": "[H][H]", "spin": "singlet"}], "run_times": ["search over shapes, conformers and spins, with the learned potential OrbMol-v2, 4 runs (2 to 5 atoms): 10 to 23 s each on 4 vCPUs (AMD EPYC).", "PBE0-D3(BJ) relaxations and vibrations, in the DFT code, 4 runs (2 to 5 atoms): 3 to 88 s each on 4 vCPUs (AMD EPYC).", "single points in four functionals, with PBE0's charges and bond orders, in the DFT code, 5 runs (2 to 7 atoms): 10 to 36 s each on 4 vCPUs (AMD EPYC).", "CCSD(T) in a triple-zeta basis, and MP2 in a quadruple-zeta one, in the DFT code, 4 runs (2 to 5 atoms): 3 to 12 s each on 4 vCPUs (AMD EPYC).", "search for the saddle point, with the learned potential OrbMol-v2 (7 atoms): 63 s on 4 vCPUs (AMD EPYC).", "PBE0-D3(BJ) saddle search and vibrations, in the DFT code (7 atoms): 106 s on 4 vCPUs (AMD EPYC).", "CCSD(T) in a triple-zeta basis, and MP2 in a quadruple-zeta one, in the DFT code (7 atoms): 11 s on 8 vCPUs (AMD EPYC)."]}